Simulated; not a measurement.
{"subject": "Segregation of Cl in place of Al to the coincidence interface of Al3Sc(111) with Ti-terminated TiN(111)", "series": ["Guests in place of Al at the coincidence interface of Al3Sc(111) with Ti-terminated TiN(111), in which the guest changes", "Cl in place of Al at the interfaces of Al3Sc (L12), in which the other material or the faces that meet changes"], "method": "Plane-wave PAW r²SCAN, at a cutoff of 510 eV, with no spin–orbit coupling, zero-point energy or entropy. The periodic cell has 156 sites and one guest for every 0.87 nm² of the interface, 10.0 Å from its images. Its size is fixed, and its second interface, whose atoms are held, is 14.3 Å away across the Al3Sc. The learned potential PET-MAD proposed forms at the interface from 20 starts. r²SCAN relaxed 2 of those forms, mostly the likeliest to be lowest. The perfect crystal, in a cell of 108 sites, was searched likewise. Throughout, the perfect crystal included, the guest replaces one Al atom. It may prefer another sort of site, which isn't compared here. A guest beside a vacancy wasn't tried, and a large one may lie lower there. Nor was it tried on the sites of the TiN or inside that, where it may lie lower. Relaxations ran to 0.015 eV/Å, looser than the program's default, on 4 k-points with a Gaussian smearing of 0.25 eV. Each energy is a single point on 28 k-points, at a smearing of 0.15 eV, with a search for lower electronic states, extrapolated to no smearing. In those the program solves a few k-points and interpolates to the rest, which isn't its default, and the search's trials take a coarser mesh. The other cells' meshes are about as dense. The other methods are such single points on r²SCAN's lowest structures, scaled to their own volume of Al3Sc: PBEsol (480 eV, lengths × 0.9961) and RPBE (480 eV, lengths × 1.0128). Neighbours are an element's atoms up to 1.25 times as far as its nearest. A segregation energy is a form's energy less that of the guest's lowest form in the perfect crystal, so a negative one means that the interface binds it. Whether the guest would dissolve or precipitate isn't tested.", "known_errors": "In our tests on 6 cases at interfaces, twice the area moved the lowest segregation energy by 0.04 eV on average (8% of the mean size, and at most 0.11 eV), and the change in the work of separation by 0.07 eV on average (8% of the mean size, and at most 0.18 eV). Harder searches on other potentials found a form over 0.05 eV lower, in the bulk or at the interface, in none of 20 random cases, and on the faces in 4 of 20. None of those tests had a compound wire or SiO2. ", "lab_check": "Too few measurements could be compared to pass or fail our segregation energies at interfaces. Against the only one, a loosely measured enthalpy at Al's interface with Al₂O₃, r²SCAN bound the guest too weakly, by 57% of the measured size.", "clean_interface": {"method": "r²SCAN", "surface_cells_of_wire_and_partner": [1, 4], "angle_between_their_shortest_lattice_vectors_deg": 0.0, "wire_strain_percent": 0, "partner_principal_strains_percent": [-3.4, -3.4], "wire_thickness_A": 14.3, "partner_thickness_A": 9.7, "wire_atoms_in_a_full_layer": 12, "wire_atoms_added_at_the_interface": 0, "wires_outer_layers": [{"atoms": 12, "spacing_from_the_partners_first_layer_A": 2.33}], "pairs_across_the_interface": {"Al-N": {"shortest_A": 3.82}, "Al-Ti": {"shortest_A": 2.82, "within_3.37_A": {"pairs_per_nm2": 31.1, "mean_A": 2.82}}, "Sc-N": {"shortest_A": 4.02}, "Sc-Ti": {"shortest_A": 3.0, "within_3.96_A": {"pairs_per_nm2": 10.4, "mean_A": 3.0}}}, "work_of_separation_J_m2": 3.97, "work_of_parting_one_layer_within_the_wire_J_m2": 2.72, "found_by": "learned potentials' searches over translations and the number of the wire's formula units, with the lowest forms relaxed in r²SCAN. The orientation and termination were chosen, and the interface was kept sharp."}, "in_the_perfect_crystal": [{"form": "in place of Al", "r²SCAN": {"site_without_the_guest": {"neighbours": "4 Sc at a mean 2.89 Å and 8 Al at a mean 2.89 Å", "Voronoi_volume_A3": 17.1}, "guest_off_that_site_A": 0.39, "guest_to_neighbours_A": {"Al": [2.73, 2.76, 2.87, 2.89, 3.19, 3.21, 3.28, 3.3], "Sc": [2.74, 2.84, 2.89, 3.0]}, "guest_Voronoi_volume_A3": 18.1, "largest_move_of_the_host_A": 0.17, "guest_Bader_charge_e": -1.0, "guest_Hirshfeld_moment_muB": 0.0}, "PBEsol": {"guest_Hirshfeld_moment_muB": 0.0}, "RPBE": {"guest_Hirshfeld_moment_muB": 0.0}}], "at_the_interface": [{"form": "in place of Al, 1.1 Å from the plane", "such_places_per_nm2": 10.37, "r²SCAN": {"site_without_the_guest": {"neighbours": "6 Al at a mean 2.91 Å, 3 Ti at a mean 2.82 Å, 3 Sc at a mean 2.93 Å and 3 N at a mean 3.84 Å", "Voronoi_volume_A3": 17.1}, "guest_off_that_site_A": 0.53, "guest_to_neighbours_A": {"Ti": [2.43, 2.44, 2.44], "Sc": [2.89, 2.89, 3.42], "Al": [3.05, 3.05, 3.1, 3.1, 3.49, 3.49]}, "guest_Voronoi_volume_A3": 17.4, "largest_move_of_the_host_A": 0.18, "guest_Bader_charge_e": -1.03, "guest_Hirshfeld_moment_muB": 0.0, "segregation_energy_eV": -0.53}, "PBEsol": {"guest_Hirshfeld_moment_muB": 0.0}, "RPBE": {"guest_Hirshfeld_moment_muB": 0.0}}, {"form": "in place of Al, 3.6 Å from the plane", "such_places_per_nm2": 10.37, "r²SCAN": {"site_without_the_guest": {"neighbours": "4 Sc at a mean 2.87 Å and 8 Al at a mean 2.91 Å", "Voronoi_volume_A3": 17.2}, "guest_off_that_site_A": 0.33, "guest_to_neighbours_A": {"Sc": [2.71, 2.76, 2.79, 2.8], "Al": [2.86, 2.87, 2.94, 2.94, 3.15, 3.16, 3.29, 3.29]}, "guest_Voronoi_volume_A3": 17.9, "largest_move_of_the_host_A": 0.22, "guest_Bader_charge_e": -0.99, "guest_Hirshfeld_moment_muB": 0.0, "segregation_energy_eV": -0.22}}], "lowest_form": {"segregation_energy_eV": {"r²SCAN": -0.53, "PBEsol": -0.54, "RPBE": -0.36}, "agreement": "The methods agree on the sign. In r²SCAN, PBEsol and RPBE the interface binds the guest. They span 0.18 eV, or 33% of the largest."}, "cohesion": {"method": "The cell is parted between its two materials by 13 Å of vacuum, with a dipole correction, and relaxed. The change in the work of separation is the guest's energy on the faces less that in its lowest form at the interface (Rice and Wang's measure), so a positive one strengthens it and a negative one embrittles it. This is ideal brittle parting, with no plasticity, and it matters only as far as the guest gathers there. r²SCAN relaxed 3 of the potential's forms on the faces. The two materials stay joined at the cell's second interface.", "lab_check": "This sort missed its lab check, of the sign of a guest's effect on adhesion. With the guest in the lowest form that counted on either face, r²SCAN (in some cases r²SCAN+rVV10) had the right sign in 12 of 13 cases where it lowers a measured adhesion, and in 6 of 11 where it raises one (3 of 11 before we found values on oxides' faces unsound, and stopped counting them). With the guest kept on the wire's face those were 9 of 13 and 9 of 11. Most of the measurements are loose, and a bare face can be far more reactive than a real one.", "doubts": ["Some of these results are doubtful; see the notes after them."], "with_the_guest_on_the_face_of_the_wire": {"form": "1.7 Å beyond the outermost plane of the face of Al3Sc, with one Al site left empty 2.7 Å away", "r²SCAN": {"site_without_the_guest": {"neighbours": "6 Al at a mean 2.91 Å and 3 Sc at a mean 2.94 Å"}, "guest_off_that_site_A": 2.67, "guest_to_neighbours_A": {"Al": [2.34], "Sc": [2.47]}, "largest_move_of_the_host_A": 0.21, "guest_Bader_charge_e": -0.84, "guest_Hirshfeld_moment_muB": 0.0, "change_in_work_function_eV": -0.07, "segregation_energy_eV": -3.37}, "PBEsol": {"guest_Hirshfeld_moment_muB": 0.0}, "RPBE": {"guest_Hirshfeld_moment_muB": 0.0}, "change_in_work_of_separation_eV_per_guest": {"r²SCAN": -2.84, "PBEsol": -2.29, "RPBE": -2.68}, "at_this_coverage": {"r²SCAN": {"J_m2": -0.52, "percent_of_the_clean_work": -13.2}}, "agreement": "The methods agree on the sign. In r²SCAN, PBEsol and RPBE it lowers the work of this parting, which isn't the easiest. They span 0.55 eV, or 19% of the largest."}, "with_the_guest_on_the_face_of_the_other_material": {"form": "1.9 Å beyond the outermost plane of the face of TiN, with one Al site left empty on the other face", "r²SCAN": {"site_without_the_guest": {"neighbours": "6 Al at a mean 2.91 Å and 3 Sc at a mean 2.94 Å"}, "guest_to_neighbours_A": {"Ti": [2.49, 2.49, 2.49], "N": [3.43, 3.43, 3.43]}, "largest_move_of_the_host_A": 0.2, "guest_Bader_charge_e": -0.81, "guest_Hirshfeld_moment_muB": 0.11, "change_in_work_function_eV": -0.12, "segregation_energy_eV": -4.07}, "PBEsol": {"guest_Hirshfeld_moment_muB": 0.08}, "RPBE": {"guest_Hirshfeld_moment_muB": 0.09}, "change_in_work_of_separation_eV_per_guest": {"r²SCAN": -3.53, "PBEsol": -3.18, "RPBE": -3.35}, "at_this_coverage": {"r²SCAN": {"J_m2": -0.65, "percent_of_the_clean_work": -16.4}}, "agreement": "The methods agree on the sign. In r²SCAN, PBEsol and RPBE it lowers the work of separation of the interface. They span 0.35 eV, or 10% of the largest."}, "notes_on_the_results": {"doubts": ["In r²SCAN, PBEsol and RPBE, on the faces, the cell without the guest is magnetic, and the guest can change its moments.", "The clean Al3Sc parts more easily within itself, so this isn't where the joint would break, and its own atoms may also gain by staying on the other face."]}}, "structure": {"about": "The lowest form at the interface, relaxed in r²SCAN, in Å, from the guest outwards. The interface is normal to z.", "cell": [[8.669, 5.005, 0.0], [-8.669, 5.005, 0.0], [0.0, 0.0, 23.978]], "atoms": "Cl 0.00 0.00 0.00; Ti 1.48 -0.85 1.72; Ti 0.00 1.65 1.79; Ti -1.43 -0.83 1.79; Sc -1.41 -2.41 -0.74; Sc 1.38 2.43 -0.74; Al -2.99 0.07 -0.58; Al -1.55 2.56 -0.58; Al 1.50 -2.66 -0.55; Al 3.05 0.03 -0.55; N -1.43 0.82 2.95; N 1.47 0.81 2.94; N 0.03 -1.68 2.94; Sc 1.45 -0.84 -2.99; Al -1.46 -0.80 -3.07; Al -0.04 1.67 -3.07; Ti -2.88 1.66 1.76; Ti 2.92 1.66 1.77; Ti 0.02 -3.36 1.77; Ti 0.02 -0.01 4.18; N 0.01 3.33 2.93; N -2.88 -1.68 2.93; N 2.92 -1.68 2.93; Al 2.88 1.65 -3.01; Al 0.01 -3.32 -3.01; Al -2.90 1.67 -3.05; Ti -4.32 -0.85 1.71; Ti -1.42 4.16 1.71; Ti 1.46 4.16 1.75; Ti -2.87 -3.34 1.75; Ti 4.37 -0.84 1.77; Al 0.03 -4.99 -0.54; Al 4.33 2.47 -0.55; Sc 4.30 -2.48 -0.76; Ti -1.43 2.49 4.16; Ti -2.87 -0.01 4.16; Ti 1.47 2.49 4.16; Ti -1.42 -2.52 4.16; Ti 2.91 -0.01 4.16; Ti 1.47 -2.52 4.16; N -4.31 0.81 2.93; N -2.86 3.33 2.93; N 4.36 0.82 2.93; Sc -4.34 -0.84 -3.01; Al 4.34 -0.80 -3.04; Al 1.44 0.82 -5.39; Al 0.01 -1.66 -5.40; Sc -1.46 0.85 -5.41; N 0.02 1.66 5.44; N -1.43 -0.85 5.44; N 1.47 -0.85 5.44; Al 5.77 0.05 -0.54; Al -5.83 -0.02 -0.54; Ti -5.76 1.64 1.77; Al -2.89 -1.67 -5.39; Al 0.00 3.34 -5.39; Al 2.88 -1.66 -5.40; N -2.87 1.66 5.44; N 2.91 1.66 5.44; N 0.02 -3.35 5.44; Ti -4.31 2.49 4.16; Ti 4.35 2.48 4.16; N -5.76 -1.68 2.93; Al 5.76 1.66 -3.01; Al -5.80 1.65 -3.04; Ti -1.43 0.82 6.72; Ti 1.46 0.83 6.72; Ti 0.02 -1.68 6.72; Sc 4.33 0.84 -5.37; Sc 1.44 -4.17 -5.37; Al -4.35 0.83 -5.40; N -1.43 4.16 5.44; N -4.32 -0.85 5.44; N 1.46 4.16 5.44; N 4.35 -0.84 5.44; Ti -5.76 -0.01 4.16; Ti 5.80 -0.01 4.16; Ti 0.02 3.32 6.71; Ti -2.87 -1.68 6.71; Ti 2.91 -1.68 6.71; Al 0.01 -0.01 -7.75; N -7.20 0.82 2.93; N 7.24 0.82 2.93; Al -7.23 -0.81 -3.01; Sc 7.23 -0.83 -3.01; N 0.02 -0.02 7.95; Ti -2.88 3.32 6.71; Ti -4.32 0.83 6.72; Ti 2.91 3.32 6.71; Ti -1.43 -4.18 6.71; Ti 4.35 0.82 6.72; Al -5.78 -1.67 -5.39; Al 5.78 -1.66 -5.40; N -5.76 1.65 5.44; N 5.80 1.66 5.44; Al 2.89 -0.01 -7.74; Al 1.45 -2.50 -7.75; Al -2.89 -0.01 -7.75; Al -1.44 2.51 -7.75; Sc 1.45 2.50 -7.76; Sc -1.44 -2.51 -7.76; N 1.46 2.49 7.94; N -1.43 -2.51 7.94; N -1.43 2.50 7.95; N -2.88 -0.02 7.95; N 2.90 -0.02 7.95; N 1.46 -2.51 7.95; Al 7.22 0.83 -5.39; Al 0.00 5.00 -7.75; Al 4.33 2.50 -7.75; Sc -4.33 2.50 -7.77; Ti 0.02 1.66 9.11; Ti -1.43 -0.85 9.11; Ti 1.46 -0.85 9.17; N -4.32 2.49 7.94; N 0.01 4.99 7.95; N -4.32 -2.51 7.95; Ti -8.64 -0.01 4.16; Al -5.77 0.00 -7.75; Al 5.79 0.00 -7.75; Ti -2.88 1.66 9.11; Ti 2.90 1.66 9.11; Ti 0.01 -3.34 9.11; N -5.75 -0.02 7.95; N 5.80 -0.02 7.95; Ti -7.21 0.82 6.72; Ti 1.46 4.15 9.11; Ti -2.87 -3.34 9.11; Ti 4.35 -0.85 9.11; Ti -1.43 4.16 9.17; Ti -4.32 -0.85 9.17; Al 0.03 1.67 -10.11; Al -1.44 -0.87 -10.11; Sc 1.46 -0.84 -10.13; Al 2.88 1.67 -10.11; Al -0.01 -3.33 -10.11; Al -2.90 1.67 -10.12; Ti -5.76 1.66 9.11; Al 1.45 4.14 -10.11; Al -2.86 -3.33 -10.11; Al 4.34 -0.86 -10.11; Sc -1.43 4.16 -10.13; Sc -4.32 -0.84 -10.13; Al 1.46 0.88 11.40; Al -0.03 -1.71 11.40; Sc -1.43 0.82 11.60; Al -5.75 1.67 -10.11; Al 0.06 3.30 11.40; Al -2.83 -1.71 11.40; Al 2.95 -1.71 11.40; Al 2.86 3.30 11.40; Al -1.43 -4.13 11.40; Al -2.92 3.30 11.40; Al -4.32 0.88 11.40; Sc 4.35 0.82 11.60; Sc -7.21 0.82 11.60"}, "run_times": ["relaxations with the learned potential PET-MAD, which propose the guest's sites, 3 runs (108 to 156 atoms): 88 to 153 s each on 16 vCPUs (AMD EPYC).", "r²SCAN relaxation, 6 runs (108 to 156 atoms): 79 to 348 s each on 8 vCPUs (AMD EPYC, Intel Xeon).", "r²SCAN single point, with a search for lower electronic states, in the DFT code, 2 runs (108 atoms): 346 to 355 s each on 8 vCPUs (AMD EPYC, Intel Xeon).", "PBEsol stresses of the perfect crystal, for its lattice, in the DFT code (4 atoms): 5 s on 16 vCPUs (AMD EPYC).", "PBEsol single point, with a search for lower electronic states, in the DFT code, 2 runs (108 atoms): 118 to 137 s each on 8 vCPUs (AMD EPYC, Intel Xeon).", "RPBE stresses of the perfect crystal, for its lattice, in the DFT code (4 atoms): 5 s on 16 vCPUs (AMD EPYC).", "RPBE single point, with a search for lower electronic states, in the DFT code, 2 runs (108 atoms): 133 to 166 s each on 8 vCPUs (AMD EPYC, Intel Xeon).", "r²SCAN single point, with a search for lower electronic states, in the DFT code, 6 runs (156 atoms): 35 to 145 s each on one H200.", "PBEsol single point, with a search for lower electronic states, in the DFT code (156 atoms): 385 s on 16 vCPUs (AMD EPYC).", "PBEsol single point, with a search for lower electronic states, in the DFT code, 4 runs (156 atoms): 19 to 56 s each on one H200.", "RPBE single point, with a search for lower electronic states, in the DFT code (156 atoms): 375 s on 16 vCPUs (AMD EPYC).", "RPBE single point, with a search for lower electronic states, in the DFT code, 4 runs (156 atoms): 28 to 62 s each on one H200.", "r²SCAN relaxation, 2 runs (156 atoms): 22 to 30 s each on one H200.", "r²SCAN relaxation, 3 runs (156 atoms): 466 to 659 s each on 16 vCPUs (AMD EPYC)."]}